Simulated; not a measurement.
{"formula": "Li7In2", "space_group": "P-3m1", "property": "relaxed structure and formation energy", "method": {"name": "r²SCAN", "program": "dft", "known_error": "On alloys and other crystals with few anions or none in our tests, it missed measured formation enthalpies by 0.05 eV per atom and volumes by 1.5% on average. Its competing phases and elements may have used any of our builds. Put on one zero, their energies agreed within 0.13 meV per atom in nine of ten, but about one magnetic run in fifty ended in another state."}, "notes": ["A learned potential took the relaxation's first steps, and DFT finished it. No distortion of lower symmetry was looked for, except any that an order of spins or orbitals brings, so the crystal may be unstable against one.", "The hull is built from a list of measured and predicted phases of these elements, in the same method. Most of those were relaxed by a learned potential and then loosely by DFT, which in a few left the potential's cell as it was.", "The states at the Fermi level are averaged over about 0.1 eV.", "A label such as Li1 counts that element's sites, in the structure's order.", "The formation energy is relative to bcc Li and tetragonal In.", "Our list of phases has no other structure of this formula, so none was compared."], "structure": {"cell": {"a": 4.718, "c": 8.599}, "sites": [["Li", "1a", 0, 0, 0], ["Li", "2c", 0, 0, 0.3271], ["Li", "2d", "1/3", "2/3", 0.104], ["Li", "2d", "1/3", "2/3", 0.4286], ["In", "2d", "1/3", "2/3", 0.7683]], "relaxed_in": "r²SCAN", "before_relaxation": {"source": "a calculated one from the Alexandria database", "space_group": "P-3m1", "cell": {"a": 4.699, "c": 8.614}, "sites": [["Li", "1a", 0, 0, 0], ["Li", "2c", 0, 0, 0.3291], ["Li", "2d", "1/3", "2/3", 0.1041], ["Li", "2d", "1/3", "2/3", 0.4296], ["In", "2d", "1/3", "2/3", 0.7693]]}}, "values": {"formation_energy_eV_per_atom": -0.264, "energy_above_hull_meV_per_atom": 8, "cohesive_energy_eV_per_atom": 2.02, "band_gap_eV": 0.0, "states_at_fermi_level_per_eV_per_atom": 0.45, "unenhanced_sommerfeld_coefficient_mJ_per_K2_per_mol_of_atoms": 1.05, "density_g_per_cm3": 2.79, "volume_Å3_per_atom": 18.42, "magnetic_order": "none", "dimensions_of_bonding": 3, "is_polar": false, "nearest_neighbours_Å": {"Li–Li": 2.79, "Li–In": 2.84}, "neighbours": {"Li1": "8 Li (2 at 2.81 and 6 at 2.87 Å) and 6 In at 3.37 Å", "Li2": "8 Li (5 at 2.81 to 2.97 and 3 at 3.33 Å) and 3 In at 2.84 Å", "Li3": "10 Li (4 at 2.79 to 2.87 and 6 at 3.26 to 3.33 Å) and 4 In (1 at 2.89 and 3 at 2.94 Å)", "Li4": "7 Li (1 at 2.79, 3 at 2.86 and 3 at 2.99 Å) and 4 In (1 at 2.92 and 3 at 3.21 Å)", "In": "14 Li at 2.84 to 3.37 Å"}, "lowest_mixture_of_other_formulas": [{"formula": "Li13In3", "space_group": "Fd-3m", "share_of_atoms": 0.646, "formation_energy_eV_per_atom": -0.245, "structure_is_from": "the Materials Project"}, {"formula": "Li5In2", "space_group": "R-3m", "share_of_atoms": 0.353, "formation_energy_eV_per_atom": -0.321, "structure_is_by_analogy": true}], "energy_above_that_mixture_meV_per_atom": 8}, "notes_on_the_results": {"notes": ["The relaxed crystal is itself among the listed phases, one from Alexandria.", "No lower state came from starting with parallel or opposed spins."]}, "run_times": {"relaxation_and_ground_state": ["The learned potential PET-MAD, first guess at the structure, which DFT may not use (9 atoms): 12 s on 4 vCPUs (Intel Xeon).", "r²SCAN single point, 11 runs: from 3 s (9 atoms, 243 k-points, light settings) to 24 s (18 atoms, 128 k-points, spin-polarised, light settings) on 4 vCPUs, summing to 2.2 min.", "r²SCAN relaxation, 2 runs (9 atoms): 9 s (648 k-points, 4 steps) and 35 s (288 k-points, 5 steps) on 4 vCPUs (AMD EPYC).", "r²SCAN single point with band energies (9 atoms, 375 k-points, bands at 161 k-points): 8 s on 4 vCPUs (Intel Xeon 6975P-C).", "Together these used 13 vCPU-minutes."]}}